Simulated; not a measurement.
{"series": "A free film of tetragonal (P4₂/nmc) Hf0.5Zr0.5O2 with (101) faces, 8 layers of cations thick, at its crystal's own lattice, with both faces ended alike", "what_changes": "the ending", "about": "These values are gathered from the members' own records, and the series may have further members that aren't given here. A pair of members is compared in the methods that have both. The methods disagree on it if two put it in opposite orders, each by more than any stated margin, and it's otherwise too close to tell if one is within that margin. Signs are counted likewise. A percentage is null where the mean size is within the margin. Agreement between methods doesn't show that they're right.", "quantities": [{"quantity": "the film's gap, in eV", "methods_and_checks": [{"for": ["bare"], "about": "Single points, in VASP unless another code is named, on r²SCAN+rVV10 structures that the learned potential PET-MAD searched, at 0 K with static nuclei. One-shot HSE06 is HSE06's energy and levels on r²SCAN+rVV10's orbitals, without self-consistency. The crystals' ionisation energies in HSE06, one-shot or self-consistent, against 9 from photoemission on oxides and GaN: 7% off on average (our mark is 10%), and 3 are too large in size; the changes between them are 71% off (mark 50%), and 24 of 27 go the right way. This missed our marks. A search with twice the effort, from another seed, found a lower form, by over 0.02 J/m², in 0 of 40 bare films that keep their phase. The largest gain was 0.00 J/m², or 0% of their mean surface energy. The records give the forms so found, but a film with no such start may have missed as much. One-shot gaps are wider than self-consistent ones by 10% in TiO2, 32% in CeO2, and within 5% of them in our other compounds that had both."}, {"for": ["4 × (H2O taken up) on each face"], "about": "Single points, in VASP unless another code is named, on r²SCAN+rVV10 structures that the learned potential PET-MAD searched, at 0 K with static nuclei. One-shot HSE06 is HSE06's energy and levels on r²SCAN+rVV10's orbitals, without self-consistency. The crystals' ionisation energies in HSE06, one-shot or self-consistent, against 9 from photoemission on oxides and GaN: 7% off on average (our mark is 10%), and 3 are too large in size; the changes between them are 71% off (mark 50%), and 24 of 27 go the right way. This missed our marks. A search with twice the effort, from another seed, found a lower form, by over 0.02 J/m², in 3 of 34 films with an ending or moved ions that keep their phase. The largest gain was 0.09 J/m², or 8% of their mean surface energy. The records give the forms so found, but a film with no such start may have missed as much. With hydrogen on the faces, the levels depend on which of several nearly tied arrangements is lowest. In 33 of our first 94 watered films with several forms, those within 0.1 eV of each other differed by over 0.5 eV in the vacuum's step, and by up to 1.9 eV, or 30% of an ionisation energy. One-shot gaps are wider than self-consistent ones by 10% in TiO2, 32% in CeO2, and within 5% of them in our other compounds that had both."}, {"for": ["4 × (O replaced by 2 F) on each face"], "about": "Single points, in VASP unless another code is named, on r²SCAN+rVV10 structures that the learned potential PET-MAD searched, at 0 K with static nuclei. One-shot HSE06 is HSE06's energy and levels on r²SCAN+rVV10's orbitals, without self-consistency. The crystals' ionisation energies in HSE06, one-shot or self-consistent, against 9 from photoemission on oxides and GaN: 7% off on average (our mark is 10%), and 3 are too large in size; the changes between them are 71% off (mark 50%), and 24 of 27 go the right way. This missed our marks. A search with twice the effort, from another seed, found a lower form, by over 0.02 J/m², in 3 of 34 films with an ending or moved ions that keep their phase. The largest gain was 0.09 J/m², or 8% of their mean surface energy. The records give the forms so found, but a film with no such start may have missed as much. One-shot gaps are wider than self-consistent ones by 10% in TiO2, 32% in CeO2, and within 5% of them in our other compounds that had both."}], "members": [{"member": "bare", "r²SCAN+rVV10": 4.36, "one-shot HSE06": 5.62}, {"member": "4 × (H2O taken up) on each face", "note": "A film that we count as having left this phase is 0.09 J/m² lower in r²SCAN+rVV10.", "r²SCAN+rVV10": 4.77, "one-shot HSE06": 5.55}, {"member": "4 × (O replaced by 2 F) on each face", "note": "A film that we count as having left this phase is 0.16 J/m² lower in r²SCAN+rVV10. Any faces with which it leaves its phase are passed over, so its faces needn't be those that it has at other thicknesses. It was cut through a plane of cations, which left at least one face grooved or stepped, with its outer plane only partly filled. Its layers here are equal groups of cations in order of their heights as cut, and one may span two planes. It lies on another cut of the crystal than the one that breaks the fewest bonds, on which it ended higher or left its phase. Like films may lie on either cut, and a difference between them can be mainly due to that. The bare film that its change counts from lies on another cut of the crystal, so that change includes rearranging the film from one cut to the other.", "r²SCAN+rVV10": 4.91, "one-shot HSE06": 6.13}], "agreement": {"margin": 0.05, "one-shot HSE06 against r²SCAN+rVV10": {"on_each_member's_sign": {"agree": 3, "disagree": 0}, "on_each_pair's_order": {"agree": 2, "disagree": 1}, "mean_difference": 1.09, "mean_absolute_difference_as_percent_of_the_mean_size": 23.2, "mean_absolute_difference_in_changes_between_members_as_percent_of_their_mean_size": 87.3}}}, {"quantity": "the crystal's ionisation energy through the film's faces, as their mean, in eV", "methods_and_checks": [{"for": ["bare"], "about": "Single points, in VASP unless another code is named, on r²SCAN+rVV10 structures that the learned potential PET-MAD searched, at 0 K with static nuclei. One-shot HSE06 is HSE06's energy and levels on r²SCAN+rVV10's orbitals, without self-consistency. The crystals' ionisation energies in HSE06, one-shot or self-consistent, against 9 from photoemission on oxides and GaN: 7% off on average (our mark is 10%), and 3 are too large in size; the changes between them are 71% off (mark 50%), and 24 of 27 go the right way. This missed our marks. A search with twice the effort, from another seed, found a lower form, by over 0.02 J/m², in 0 of 40 bare films that keep their phase. The largest gain was 0.00 J/m², or 0% of their mean surface energy. The records give the forms so found, but a film with no such start may have missed as much. One-shot gaps are wider than self-consistent ones by 10% in TiO2, 32% in CeO2, and within 5% of them in our other compounds that had both."}, {"for": ["4 × (H2O taken up) on each face"], "about": "Single points, in VASP unless another code is named, on r²SCAN+rVV10 structures that the learned potential PET-MAD searched, at 0 K with static nuclei. One-shot HSE06 is HSE06's energy and levels on r²SCAN+rVV10's orbitals, without self-consistency. The crystals' ionisation energies in HSE06, one-shot or self-consistent, against 9 from photoemission on oxides and GaN: 7% off on average (our mark is 10%), and 3 are too large in size; the changes between them are 71% off (mark 50%), and 24 of 27 go the right way. This missed our marks. A search with twice the effort, from another seed, found a lower form, by over 0.02 J/m², in 3 of 34 films with an ending or moved ions that keep their phase. The largest gain was 0.09 J/m², or 8% of their mean surface energy. The records give the forms so found, but a film with no such start may have missed as much. With hydrogen on the faces, the levels depend on which of several nearly tied arrangements is lowest. In 33 of our first 94 watered films with several forms, those within 0.1 eV of each other differed by over 0.5 eV in the vacuum's step, and by up to 1.9 eV, or 30% of an ionisation energy. One-shot gaps are wider than self-consistent ones by 10% in TiO2, 32% in CeO2, and within 5% of them in our other compounds that had both."}, {"for": ["4 × (O replaced by 2 F) on each face"], "about": "Single points, in VASP unless another code is named, on r²SCAN+rVV10 structures that the learned potential PET-MAD searched, at 0 K with static nuclei. One-shot HSE06 is HSE06's energy and levels on r²SCAN+rVV10's orbitals, without self-consistency. The crystals' ionisation energies in HSE06, one-shot or self-consistent, against 9 from photoemission on oxides and GaN: 7% off on average (our mark is 10%), and 3 are too large in size; the changes between them are 71% off (mark 50%), and 24 of 27 go the right way. This missed our marks. A search with twice the effort, from another seed, found a lower form, by over 0.02 J/m², in 3 of 34 films with an ending or moved ions that keep their phase. The largest gain was 0.09 J/m², or 8% of their mean surface energy. The records give the forms so found, but a film with no such start may have missed as much. One-shot gaps are wider than self-consistent ones by 10% in TiO2, 32% in CeO2, and within 5% of them in our other compounds that had both."}], "members": [{"member": "bare", "r²SCAN+rVV10": 7.62, "one-shot HSE06": 8.32}, {"member": "4 × (H2O taken up) on each face", "note": "A film that we count as having left this phase is 0.09 J/m² lower in r²SCAN+rVV10.", "r²SCAN+rVV10": 5.8, "one-shot HSE06": 6.5}, {"member": "4 × (O replaced by 2 F) on each face", "note": "A film that we count as having left this phase is 0.16 J/m² lower in r²SCAN+rVV10. Any faces with which it leaves its phase are passed over, so its faces needn't be those that it has at other thicknesses. It was cut through a plane of cations, which left at least one face grooved or stepped, with its outer plane only partly filled. Its layers here are equal groups of cations in order of their heights as cut, and one may span two planes. It lies on another cut of the crystal than the one that breaks the fewest bonds, on which it ended higher or left its phase. Like films may lie on either cut, and a difference between them can be mainly due to that. The bare film that its change counts from lies on another cut of the crystal, so that change includes rearranging the film from one cut to the other.", "r²SCAN+rVV10": 9.07, "one-shot HSE06": 9.77}], "agreement": {"margin": 0.05, "one-shot HSE06 against r²SCAN+rVV10": {"on_each_member's_sign": {"agree": 3, "disagree": 0}, "on_each_pair's_order": {"agree": 3, "disagree": 0}, "mean_difference": 0.7, "mean_absolute_difference_as_percent_of_the_mean_size": 9.3, "mean_absolute_difference_in_changes_between_members_as_percent_of_their_mean_size": 0.0}}}, {"quantity": "the mean surface stress, in N/m", "methods_and_checks": [{"for": ["bare"], "about": "Single points, in VASP unless another code is named, on r²SCAN+rVV10 structures that the learned potential PET-MAD searched, at 0 K with static nuclei. One-shot HSE06 is HSE06's energy and levels on r²SCAN+rVV10's orbitals, without self-consistency. It hasn't been checked against measurements. A search with twice the effort, from another seed, found a lower form, by over 0.02 J/m², in 0 of 40 bare films that keep their phase. The largest gain was 0.00 J/m², or 0% of their mean surface energy. The records give the forms so found, but a film with no such start may have missed as much."}, {"for": ["4 × (H2O taken up) on each face", "4 × (O replaced by 2 F) on each face"], "about": "Single points, in VASP unless another code is named, on r²SCAN+rVV10 structures that the learned potential PET-MAD searched, at 0 K with static nuclei. One-shot HSE06 is HSE06's energy and levels on r²SCAN+rVV10's orbitals, without self-consistency. It hasn't been checked against measurements. A search with twice the effort, from another seed, found a lower form, by over 0.02 J/m², in 3 of 34 films with an ending or moved ions that keep their phase. The largest gain was 0.09 J/m², or 8% of their mean surface energy. The records give the forms so found, but a film with no such start may have missed as much."}], "members": [{"member": "bare", "r²SCAN+rVV10": 5.21}, {"member": "4 × (H2O taken up) on each face", "note": "A film that we count as having left this phase is 0.09 J/m² lower in r²SCAN+rVV10.", "r²SCAN+rVV10": -0.26}, {"member": "4 × (O replaced by 2 F) on each face", "note": "A film that we count as having left this phase is 0.16 J/m² lower in r²SCAN+rVV10. Any faces with which it leaves its phase are passed over, so its faces needn't be those that it has at other thicknesses. It was cut through a plane of cations, which left at least one face grooved or stepped, with its outer plane only partly filled. Its layers here are equal groups of cations in order of their heights as cut, and one may span two planes. It lies on another cut of the crystal than the one that breaks the fewest bonds, on which it ended higher or left its phase. Like films may lie on either cut, and a difference between them can be mainly due to that. The bare film that its change counts from lies on another cut of the crystal, so that change includes rearranging the film from one cut to the other.", "r²SCAN+rVV10": -1.97}]}]}